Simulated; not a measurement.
{"formula": "AgFe2Mo3O12", "space_group": "P-1", "property": "relaxed structure and formation energy", "method": {"name": "r²SCAN+U (U = 2.5 eV on Fe and 2.7 eV on Mo)", "program": "dft", "known_error": "On oxides and halides with a U in our tests, it missed measured formation enthalpies by 0.03 eV per atom and volumes by 1% on average. Its competing phases and elements may have used any of our builds. Put on one zero, their energies agreed within 0.13 meV per atom in nine of ten, but about one magnetic run in fifty ended in another state."}, "notes": ["The hull is built from a list of measured and predicted phases of these elements, in the same method. Most of those were relaxed by a learned potential and then loosely by DFT, which in a few left the potential's cell as it was.", "The energies of the metals with a U, and of O₂, F₂ and Cl₂, each have a shift that is fitted to measured formation enthalpies.", "A label such as Fe1 counts that element's sites, in the structure's order.", "The formation energy is relative to fcc Ag, Fe's fitted energy, Mo's fitted energy and O₂'s fitted energy.", "Its gap is called direct or indirect in the zone of the magnetic cell, which is twice as large as the crystal's primitive cell and folds its bands.", "In our tests on oxides, the gap in r²SCAN with a U missed measured ones by 0.5 eV on average, and was about as often too wide as too narrow.", "r²SCAN+U can choose the wrong magnetic order, or give one to a crystal that really has none."], "caution": "Some of these results are doubtful; see the notes after them.", "values": {"formation_energy_eV_per_atom": -1.733, "energy_above_hull_meV_per_atom": 19, "band_gap_eV": 0.76, "gap_is_direct": true, "least_direct_gap_eV": 0.76, "density_g_per_cm3": 4.52, "volume_Å3_per_atom": 14.27, "magnetic_order": "antiferromagnetic", "kind_of_order_is_decided_in_this_method": true, "net_moment_μB_per_formula_unit": 0.0, "dimensions_of_bonding": 3, "is_polar": false, "nearest_neighbours_Å": {"Mo–O": 1.73, "Fe–O": 1.97, "Ag–O": 2.25}, "neighbours": {"Ag": "4 O (1 at 2.25, 1 at 2.38 and 2 at 2.48 Å) [AgO₄, with angles of 83 to 133°]", "Fe1": "6 O at 1.97 to 2.04 Å [FeO₆ octahedron, angles 83 to 95°]", "Fe2": "6 O at 2.04 to 2.14 Å [FeO₆ octahedron, angles 79 to 98°]", "Mo1, Mo2 and Mo3": "4 O at 1.73 to 1.80 Å [MoO₄ tetrahedron, angles 105 to 114°]", "O1, O2, O4, O7, O8, O11 and O12": "1 Mo at 1.73 to 1.80 Å and 1 Fe at 1.97 to 2.09 Å (Mo–O–Fe 131 to 165°)", "O3": "1 Mo at 1.73 Å and 1 Ag at 2.25 Å (Mo–O–Ag 156°)", "O5, O6 and O9": "1 Mo at 1.77 to 1.80 Å, 1 Fe at 2.02 to 2.14 Å (Mo–O–Fe 120 to 137°) and 1 Ag at 2.38 to 2.48 Å", "O10": "1 Mo at 1.80 Å and 2 Fe at 2.10 and 2.14 Å"}, "shortest_distances_of_other_pairs_Å": {"Fe–Fe": 3.27, "Fe–Mo": 3.32, "Ag–Mo": 3.32, "Ag–Fe": 3.55, "Mo–Mo": 3.96}, "lowest_mixture_of_other_formulas": [{"formula": "Fe2Mo3O12", "space_group": "Pbcn", "share_of_atoms": 0.944, "formation_energy_eV_per_atom": -1.854, "structure_is_from": "the Materials Project"}, {"formula": "Ag", "share_of_atoms": 0.056}], "energy_above_that_mixture_meV_per_atom": 19}, "structure": {"cell": {"a": 6.914, "b": 6.946, "c": 10.985, "alpha": 83.5, "beta": 81.46, "gamma": 81.69}, "sites": [["Ag", "2i", 0.0916, 0.352, 0.2831], ["Fe", "2i", 0.2717, 0.2702, 0.6063], ["Fe", "2i", 0.3233, 0.6832, 0.9939], ["Mo", "2i", 0.2063, 0.2197, 0.9523], ["Mo", "2i", 0.2166, 0.7856, 0.3166], ["Mo", "2i", 0.3979, 0.7386, 0.6455], ["O", "2i", 0.0066, 0.717, 0.4193], ["O", "2i", 0.0313, 0.7073, 0.9709], ["O", "2i", 0.1726, 0.0301, 0.2644], ["O", "2i", 0.2026, 0.2367, 0.79], ["O", "2i", 0.2394, 0.5622, 0.6266], ["O", "2i", 0.2503, 0.6413, 0.1901], ["O", "2i", 0.2873, 0.9793, 1.0011], ["O", "2i", 0.2986, 0.9802, 0.5988], ["O", "2i", 0.3493, 0.3197, 0.4217], ["O", "2i", 0.3759, 0.3725, 0.987], ["O", "2i", 0.4045, 0.7267, 0.8026], ["O", "2i", 0.4358, 0.7459, 0.3911]], "relaxed_in": "r²SCAN+U (U = 2.5 eV on Fe and 2.7 eV on Mo)", "before_relaxation": {"source": "a calculated one from the Materials Project", "space_group": "P-1", "cell": {"a": 7.024, "b": 7.063, "c": 11.303, "alpha": 83.55, "beta": 80.85, "gamma": 81.76}, "sites": [["Ag", "2i", 0.0946, 0.3474, 0.295], ["Fe", "2i", 0.2757, 0.2695, 0.6109], ["Fe", "2i", 0.326, 0.6827, 0.9931], ["Mo", "2i", 0.2079, 0.2197, 0.951], ["Mo", "2i", 0.2167, 0.7872, 0.3124], ["Mo", "2i", 0.3974, 0.7388, 0.647], ["O", "2i", 0.003, 0.7164, 0.4123], ["O", "2i", 0.032, 0.7102, 0.975], ["O", "2i", 0.1729, 0.0322, 0.2621], ["O", "2i", 0.2096, 0.2389, 0.7898], ["O", "2i", 0.239, 0.5631, 0.6266], ["O", "2i", 0.2532, 0.6453, 0.1865], ["O", "2i", 0.2893, 0.9798, 0.9984], ["O", "2i", 0.2989, 0.9806, 0.6029], ["O", "2i", 0.3522, 0.3153, 0.4272], ["O", "2i", 0.3735, 0.3728, 0.9898], ["O", "2i", 0.4087, 0.7225, 0.8019], ["O", "2i", 0.4354, 0.7472, 0.3856]]}}, "notes_on_the_results": {"notes": ["DFT reaches this structure both by itself and after a learned potential has taken the relaxation's first steps. No distortion of lower symmetry was looked for, except any that an order of spins or orbitals brings, so the crystal may be unstable against one.", "Through its 4 O, Ag shares corners with 3 Fe and 4 Mo. Through its 6 O, Fe1 shares corners with 2 Ag and 6 Mo. Through its 6 O, Fe2 shares an edge with 1 Fe, and corners with 1 Ag and 6 Mo. Through its 4 O, Mo1 shares corners with 5 Fe. Through its 4 O, Mo2 shares corners with 2 Ag and 3 Fe. Through its 4 O, Mo3 shares corners with 2 Ag and 4 Fe.", "Occupations of the d shells' natural orbitals, out of 1 for each spin, with U = 2.5 eV on Fe and 2.7 eV on Mo: Fe1, majority 0.99 × 4, 0.98 and minority 0.24, 0.22, 0.10, 0.09, 0.08; Fe2, majority 1.00, 0.99 × 2, 0.98 × 2 and minority 0.94, 0.12, 0.09, 0.03 × 2; Mo1, majority 0.41, 0.40 × 2, 0.39, 0.38 and minority 0.42, 0.39 × 2, 0.38 × 2; Mo2, 0.41 × 2, 0.40, 0.39, 0.37 in both spins. Other sites are left out.", "The electrons with a U may settle in several states, and this is the lowest that a search found in this cell."]}, "run_times": {"relaxation_and_ground_state": ["The learned potential PET-OMat, first guess at the structure, which DFT may not use (36 atoms): 12 s on 4 vCPUs (Intel Xeon).", "r²SCAN+U single point, 51 runs: from 9 s (36 atoms, 40 k-points, light settings) to 4.2 min (36 atoms, 96 k-points, spin-polarised) on 16 vCPUs (AMD EPYC), summing to 64 min.", "r²SCAN+U search for the lowest filling of the orbitals (36 atoms, 4 k-points, spin-polarised, light settings): 34 min on 4 vCPUs (AMD EPYC).", "r²SCAN+U search for the lowest filling of the orbitals (72 atoms, 4 k-points, spin-polarised, light settings): 7.7 min on 16 vCPUs (AMD EPYC).", "r²SCAN+U relaxation, 3 runs (36 atoms, spin-polarised): from 58 s (40 k-points, 2 steps) to 2.7 min (32 k-points, 15 steps) on 16 vCPUs (AMD EPYC), summing to 4.7 min.", "r²SCAN+U search for the lowest filling of the orbitals, with its SCF unconverged (36 atoms, 4 k-points, spin-polarised, light settings): 37 min on 4 vCPUs (AMD EPYC).", "r²SCAN+U single point with band energies, 2 runs (72 atoms, 48 k-points, spin-polarised): 2.4 min (bands at 15 k-points) and 4.3 min (bands at 69 k-points) on 16 vCPUs (AMD EPYC).", "Together these used 27 vCPU-hours."]}}